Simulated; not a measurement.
{"formula": "Ba2Ac2Mn4O11", "space_group": "Cmmm", "property": "altermagnetism and spin splitting", "method": {"name": "r²SCAN+U (U = 1.7 eV on Mn)", "program": "dft", "known_error": "Its classing of a given order agreed with a second analysis for all 137 antiferromagnets in our tests, so it is as sure as the calculated order and structure."}, "notes": ["The values leave out spin–orbit coupling.", "The remaining notes are on the crystal's structure and ground state.", "In our tests on oxides, the gap in r²SCAN with a U missed measured ones by 0.5 eV on average, and was about as often too wide as too narrow.", "r²SCAN+U can choose the wrong magnetic order, or give one to a crystal that really has none."], "values": {"is_altermagnet": false, "largest_spin_moment_within_a_sphere_μB": 3.33}, "structure": {"cell": {"a": 8.29, "b": 15.704, "c": 3.909}, "sites": [["Ba", "4e", 0.25, 0.25, 0], ["Mn", "4j", 0, 0.1241, 0.5], ["Mn", "4j", 0, 0.3738, 0.5], ["Ac", "4g", 0.2645, 0, 0], ["O", "2c", 0.5, 0, 0.5], ["O", "4i", 0, 0.0985, 0], ["O", "4i", 0, 0.3803, 0], ["O", "4j", 0, 0.2539, 0.5], ["O", "8q", 0.2289, 0.1114, 0.5]], "relaxed_in": "r²SCAN+U (U = 1.7 eV on Mn)", "starting_structure": "a guess, made by putting other elements into another crystal's structure, and relaxing or resizing it with learned potentials"}, "ground_state": {"method": "r²SCAN+U", "program": "dft", "energy_above_hull_meV_per_atom": 0, "magnetic_order": "antiferromagnetic"}, "notes_on_the_results": {"notes": ["In the calculated order, spins are opposed in 1/3 of the Mn1–Mn1 pairs at 3.91 Å and in none of the Mn2–Mn2 pairs at 3.91 Å. An element's sites are numbered as they come in the structure. The real crystal's pattern can be another.", "It isn't an altermagnet, since a translation takes one spin's atoms to the other's, which makes the two spins' bands the same at every k-point. None of the orders that were searched is one."]}}